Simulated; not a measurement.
{"formula": "Mg3Pt12Sn", "space_group": "P4/mmm", "property": "relaxed structure and formation energy", "method": {"name": "r²SCAN", "program": "our DFT code", "known_error": "On alloys and other crystals with few anions or none in our tests, it missed measured formation enthalpies by 0.05 eV per atom and volumes by 1.5% on average. Its competing phases and elements may have used any of our builds. Put on one zero, their energies agreed within 0.13 meV per atom in nine of ten, but about one magnetic run in fifty ended in another state."}, "notes": ["A learned potential took the relaxation's first steps, and DFT finished it. No distortion of lower symmetry was looked for, except any that an order of spins or orbitals brings, so the crystal may be unstable against one.", "The values with spin–orbit coupling rest on a further run, with no atom moved. All the others leave it out. In our tests on six compounds, our DFT code and VASP differed by 0.01 eV per atom on average in the coupling's effect on the formation energy.", "The hull is built from a list of measured and predicted phases of these elements, in the same method. Most of those were relaxed by a learned potential and then loosely by DFT, which in a few left the potential's cell as it was.", "In our tests the cohesive energies of 22 transition metals missed by 0.4 eV per atom on average, and a compound carries its elements' errors in proportion.", "The states at the Fermi level are averaged over about 0.1 eV.", "A label such as Mg1 counts that element's sites, in the structure's order.", "The formation energy is relative to hcp Mg, fcc Pt and grey Sn.", "Our list of phases has no other structure of this formula, so none was compared.", "r²SCAN puts grey tin, the reference for Sn, about 0.1 eV per atom too far below white tin, the metal (against the real difference in Mehl et al., arXiv:2010.07168). So a metal's formation energy can be about 0.1 eV too high for each Sn atom, as our fit to measured intermetallics also finds, with a wide scatter. That changes its energy above the hull only where elemental Sn is a competing phase."], "structure": {"cell": {"a": 3.949, "c": 15.837}, "sites": [["Mg", "1a", 0, 0, 0], ["Mg", "2g", 0, 0, 0.2463], ["Pt", "1c", 0.5, 0.5, 0], ["Pt", "1d", 0.5, 0.5, 0.5], ["Pt", "2h", 0.5, 0.5, 0.2469], ["Pt", "4i", 0, 0.5, 0.1233], ["Pt", "4i", 0, 0.5, 0.3697], ["Sn", "1b", 0, 0, 0.5]], "relaxed_in": "r²SCAN", "before_relaxation": {"source": "a calculated one from the Alexandria database", "space_group": "P4/mmm", "cell": {"a": 3.987, "c": 15.932}, "sites": [["Mg", "1a", 0, 0, 0], ["Mg", "2g", 0, 0, 0.2459], ["Pt", "1c", 0.5, 0.5, 0], ["Pt", "1d", 0.5, 0.5, 0.5], ["Pt", "2h", 0.5, 0.5, 0.2467], ["Pt", "4i", 0, 0.5, 0.1231], ["Pt", "4i", 0, 0.5, 0.3695], ["Sn", "1b", 0, 0, 0.5]]}}, "values": {"formation_energy_eV_per_atom": -0.569, "energy_above_hull_meV_per_atom": 2, "cohesive_energy_eV_per_atom": 5.35, "band_gap_eV": 0.0, "states_at_fermi_level_per_eV_per_atom": 0.79, "unenhanced_sommerfeld_coefficient_mJ_per_K2_per_mol_of_atoms": 1.87, "density_g_per_cm3": 17.03, "volume_Å3_per_atom": 15.44, "magnetic_order": "none", "formation_energy_with_spin_orbit_eV_per_atom": -0.535, "band_gap_with_spin_orbit_eV": 0.0, "states_at_fermi_level_with_spin_orbit_per_eV_per_atom": 0.85, "dimensions_of_bonding": 3, "is_polar": false, "nearest_neighbours_Å": {"Mg–Pt": 2.77, "Pt–Pt": 2.77, "Pt–Sn": 2.79}, "neighbours": {"Mg1 and Mg2": "12 Pt at 2.77 to 2.79 Å [cuboctahedron]", "Pt1, Pt3 and Pt4": "8 Pt at 2.77 to 2.79 Å and 4 Mg at 2.77 to 2.79 Å [cuboctahedron]", "Pt2": "4 Sn at 2.79 Å and 8 Pt at 2.86 Å [cuboctahedron]", "Pt5": "8 Pt (2 at 2.77, 4 at 2.79 and 2 at 2.86 Å), 2 Mg at 2.78 Å and 2 Sn at 2.86 Å [cuboctahedron]", "Sn": "12 Pt (4 at 2.79 and 8 at 2.86 Å) [cuboctahedron]"}, "shortest_distances_of_other_pairs_Å": {"Mg–Mg": 3.9, "Sn–Sn": 3.95}, "lowest_mixture_of_other_formulas": [{"formula": "MgPt3", "space_group": "Pm-3m", "share_of_atoms": 0.5, "formation_energy_eV_per_atom": -0.625, "structure_is_from": "the Materials Project"}, {"formula": "MgPt6Sn", "space_group": "P4/mmm", "share_of_atoms": 0.5, "formation_energy_eV_per_atom": -0.516, "structure_is_from": "OQMD"}], "energy_above_that_mixture_meV_per_atom": 2}, "notes_on_the_results": {"notes": ["The relaxed crystal is itself among the listed phases, one from Alexandria.", "No lower state came from starting with parallel or opposed spins."]}, "run_times": {"relaxation_and_ground_state": ["The learned potential PET-MAD, first guess at the structure, which DFT may not use (16 atoms): 15 s on 4 vCPUs (AMD EPYC).", "Our DFT code, r²SCAN single point, 2 runs (16 atoms): 18 s (243 k-points, light settings) and 34 s (32 k-points, spin-polarised) on 4 vCPUs (Intel Xeon).", "Our DFT code, r²SCAN single point, 12 runs (16 atoms): from 7 s (243 k-points, spin-polarised, light settings) to 25 s (864 k-points) on 16 vCPUs, summing to 2.5 min.", "Our DFT code, r²SCAN relaxation (16 atoms, 196 k-points, 5 steps): 14 s on 16 vCPUs (Intel Xeon).", "Our DFT code, r²SCAN single point with band energies (16 atoms, 196 k-points, bands at 111 k-points): 19 s on 16 vCPUs (Intel Xeon).", "Our DFT code, r²SCAN single point with density of states (16 atoms, 98 k-points, 784-point k-mesh for the density of states): 8 s on 16 vCPUs (AMD EPYC).", "Our DFT code, r²SCAN+SOC single point with density of states (16 atoms, 98 k-points, 784-point k-mesh for the density of states): 29 s on 16 vCPUs (AMD EPYC).", "Together these used 64 vCPU-minutes."]}}